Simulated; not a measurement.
{"compound": "Mo(C11H19N2)4", "formula": "C44H76MoN8", "g_per_mol": 813.1, "ligands_with_charges_guessed_from_their_bond_lengths": {"C11H19N2": "CC(C)(C)c1cc(C(C)(C)C)[n-]n1, bound by 2 N"}, "crystal": "The start is a measured structure (at 133 K, Kerstin Most, 2003, Organometallics; COD 4062425). As it's used here, it's in C2/c and is made of molecules, with 2 C44H76MoN8 in a primitive cell.", "method": "Plane-wave PAW DFT in VASP 6.6.1, at 520 eV, without spin–orbit coupling. rev-vdW-DF2 relaxed the crystal, with its cell and in its starting symmetry unless a mode at Γ proved clearly unstable, and the free molecule. r²SCAN-D4, r²SCAN+rVV10 and, in all but the dearest crystals, PBE0-D4 are single points on those structures. The compound is taken to stay this crystal and to evaporate whole: melting, other crystal forms, the loss of a ligand and decomposition weren't calculated, so a value doesn't show that it can be sublimed. Each molecule is in a cube that keeps it over 9 Å from its images, with a dipole correction. The crystal's k-mesh is 2×2×1 for its energies, in a primitive cell of 11.4×13.5×17.2 Å, and repeats over at least 10.5 Å for its relaxation. PBE0's exact exchange is cut off at 7 Å in both phases. No larger or smaller molecule was tried in the vapour. Its vibrations weren't calculated, so it has no vapour pressure, and the crystal's stability is untested.", "known_errors": ["In a check against measurements, rev-vdW-DF2 met our marks for enthalpies and temperatures, but missed our mark for changes between like compounds. They're mostly halides, carbonyls, cyclopentadienyls and β-diketonates, with no amide or alkoxide. Some vibrations, single points and gases' shapes were redone after its first scores.", "On 69 measured crystals the enthalpy's mean error was 13% in rev-vdW-DF2, 13% in r²SCAN-D4, 19% in r²SCAN+rVV10 and 11% in PBE0-D4, with biases of +8%, +3%, +17% and +3%. Part of that is the measurements', as two of one compound differ by 13% on average, in the 39 that have several. In rev-vdW-DF2 the change between 92 like pairs was off by 14 kJ/mol (81% of its mean size), with the right sign in 40 of the 53 changes of 10 kJ/mol or more.", "On 29, the kelvins at which a measured pressure is reached were off by 8%, 12%, 8% and 12%, in that order of methods, and the pressures by a mean 1.0, 1.6, 1.0 and 1.7 powers of ten. For the 16 metal-organics, hypothetical packings included, log10 of the calculated pressure over the measured one averaged +1.2, +1.9, +0.1 and +2.4, and 9 M(acac)3's entropies of sublimation were 12 to 20% too high, which r²SCAN+rVV10's high enthalpies offset.", "Hypothetical packings were off by 24% in 25 enthalpies and 15% in 6 temperatures, in rev-vdW-DF2. The worst temperature, ZrBr4's, was off by -44%.", "A second DFT program, our DFT code, repeated 44 early crystals' static energies on the same structures. It differed by a mean 1.5% in r²SCAN+rVV10, but was always lower in rev-vdW-DF2: by 4 to 7% for compounds with carbon, and by up to 18% for halides.", "In small crystals, 680 eV (six tested) or finer grids (five) moved the static energies by 0.6% at most. Another 3 Å on the least vacuum and the mesh's least repeat (eleven) moved them by up to 0.3%, or 2% in SbI3. A larger cell for the vibrations moved six crystals' entropies by up to 1.6%, and their lowest optical modes by up to 7%, but in 39 whose first cell had forces of over 0.04 eV/Å it moved the entropy by up to 6%, and in 17 of those a low mode by 10 to 58%. ", "For a random 30 early molecules of over 35 atoms, a longer search of the gas's shapes, from another seed, gained at most 0.6 kJ/mol (0.3% of the static energy). "], "spin": {"net_unpaired_electrons": "2", "about": "The lowest that was found in r²SCAN, for the molecule in its starting shape. It's held in both phases, with the crystal's molecules parallel.", "others_in_kJ_per_mol_above_it": {"0": 64, "4": 366}}, "sublimation": [{"change": "Mo(C11H19N2)4, crystal → Mo(C11H19N2)4, gas", "static_energy_kJ_per_mol": {"rev-vdW-DF2": 189.8, "r²SCAN-D4": 162.3, "r²SCAN+rVV10": 196.3, "PBE0-D4": 154.0, "range": "42.3 kJ/mol, 24% of their mean size"}, "enthalpy_at_298_K_kJ_per_mol_guessed_as_2RT_less": {"rev-vdW-DF2": 184.9, "r²SCAN-D4": 157.3, "r²SCAN+rVV10": 191.4, "PBE0-D4": 149.1, "range": "42.3 kJ/mol, 25% of their mean size"}}], "parts_of_the_first_static_energy_kJ_per_mol": {"parting_the_rigid_molecules_in_rev-vdW-DF2": 197.1, "their_relaxing_in_the_gas_in_rev-vdW-DF2": -7.2, "the_D4_term_of_r²SCAN-D4": 128.9, "the_D4_term_of_PBE0-D4": 193.9}, "in_rev-vdW-DF2": {"mean_bonds_Å": {"measured": {"Mo–N": 2.143}, "relaxed_crystal": {"Mo–N": 2.151}, "gas": {"Mo–N": 2.146}}, "crystal": {"density_g_per_cm3": 1.192, "short_contacts_between_molecules_Å": {"H···H": 2.09, "C···H": 2.77, "C···C": 3.63}, "space_group": "C2/c", "hall_symbol": "-C 2yc", "cell_Å_and_degrees": [24.562, 11.409, 19.972, 90.0, 125.943, 90.0], "fractional_sites": "Mo 0.5000 0.8859 0.2500; N 0.4542 0.0274 0.2787; N 0.5166 0.9946 0.3445; N 0.5562 0.7456 0.3406; N 0.5845 0.7773 0.3019; C 0.4916 0.1589 0.3796; C 0.6372 0.6175 0.3749; C 0.4378 0.1283 0.2981; C 0.5412 0.0724 0.4069; C 0.5867 0.6477 0.3849; C 0.6337 0.7013 0.3208; C 0.3549 0.2726 0.2834; C 0.3835 0.2692 0.1814; C 0.3156 0.1059 0.1838; C 0.5944 0.9999 0.5498; C 0.6529 0.9732 0.4815; C 0.6436 0.1733 0.5256; C 0.4985 0.5164 0.3656; C 0.5477 0.6741 0.4744; C 0.6167 0.4981 0.4934; C 0.1434 0.2940 0.2145; C 0.2422 0.2845 0.3638; C 0.1983 0.1009 0.2763; C 0.3731 0.1934 0.2371; C 0.6078 0.0550 0.4901; C 0.5630 0.5846 0.4300; C 0.1787 0.2194 0.2934; H 0.4940 0.2340 0.4148; H 0.6721 0.5445 0.4036; H 0.3496 0.2207 0.3257; H 0.3069 0.3178 0.2389; H 0.3934 0.3403 0.3198; H 0.4005 0.2148 0.1514; H 0.4217 0.3374 0.2177; H 0.3359 0.3129 0.1330; H 0.3283 0.0442 0.1526; H 0.2691 0.1526 0.1363; H 0.3056 0.0540 0.2220; H 0.5676 0.9161 0.5254; H 0.5636 0.0581 0.5592; H 0.6424 0.9835 0.6106; H 0.6619 0.0091 0.4375; H 0.6305 0.8856 0.4595; H 0.7020 0.9635 0.5419; H 0.6555 0.2145 0.4858; H 0.6912 0.1595 0.5872; H 0.6129 0.2349 0.5328; H 0.4600 0.5752 0.3168; H 0.5093 0.4479 0.3360; H 0.4779 0.4737 0.3959; H 0.5939 0.7193 0.5239; H 0.5260 0.6291 0.5027; H 0.5117 0.7409 0.4311; H 0.6643 0.5429 0.5393; H 0.6268 0.4298 0.4629; H 0.5992 0.4539 0.5267; H 0.0993 0.2478 0.1621; H 0.1784 0.3116 0.1982; H 0.1261 0.3784 0.2224; H 0.2280 0.3679 0.3773; H 0.2760 0.3039 0.3458; H 0.2700 0.2323 0.4211; H 0.1537 0.0551 0.2244; H 0.2228 0.0425 0.3305; H 0.2336 0.1149 0.2600"}, "gas": {"Mo(C11H19N2)4": {"search": "The learned potential OrbMol-v2 relaxed 40 shaken starts, with any groups turned, and no other isomer tried. DFT relaxed the shape that it has in the crystal's start, and the potential's lowest. They ended within 0.3 kJ/mol.", "ligand_atoms_at_bonding_distance": "Mo has 8 N", "dipole_D": 0.0, "structure_Å": "Mo 0.000 0.000 0.000; N -1.298 0.846 1.538; N -1.704 -0.399 1.175; N 1.212 -0.765 1.647; N 1.639 0.461 1.244; N -0.764 -1.296 -1.582; N 0.461 -1.702 -1.155; N 0.850 1.215 -1.603; N -0.396 1.640 -1.264; C -2.865 0.180 2.971; C 2.700 -0.024 3.127; C -0.022 -2.861 -2.981; C 0.187 2.705 -3.118; C -1.973 1.221 2.642; C -2.654 -0.840 2.027; C 1.826 -1.082 2.804; C 2.542 0.946 2.122; C -1.079 -1.970 -2.705; C 0.948 -2.650 -1.984; C 1.227 1.831 -2.740; C -0.835 2.544 -2.165; C -2.822 2.862 4.326; C -0.377 2.303 4.184; C -1.474 3.648 2.361; C -4.716 -1.872 1.124; C -2.535 -3.126 1.011; C -3.680 -2.781 3.219; C 0.147 -2.086 4.310; C 2.580 -2.634 4.612; C 1.340 -3.521 2.621; C 2.481 3.177 0.986; C 4.650 1.933 1.281; C 3.504 2.947 3.267; C -2.080 -0.372 -4.300; C -3.518 -1.473 -2.552; C -2.629 -2.817 -4.474; C 3.177 -2.531 -0.849; C 1.932 -4.713 -1.031; C 2.950 -3.673 -3.074; C 2.310 0.155 -4.194; C 3.653 1.346 -2.430; C 2.871 2.589 -4.464; C -3.123 2.480 -1.148; C -1.867 4.651 -1.373; C -2.774 3.508 -3.413; C -1.673 2.508 3.372; C -3.380 -2.153 1.847; C 1.484 -2.330 3.581; C 3.278 2.249 1.915; C -2.326 -1.669 -3.502; C 2.250 -3.376 -1.737; C 2.514 1.491 -3.452; C -2.148 3.280 -2.026; H -3.574 0.168 3.794; H 3.364 0.031 3.985; H 0.034 -3.569 -3.803; H 0.177 3.370 -3.976; H -3.771 2.980 3.779; H -2.602 3.810 4.841; H -2.960 2.087 5.095; H 0.456 2.017 3.524; H -0.506 1.501 4.928; H -0.105 3.230 4.716; H -0.699 3.389 1.625; H -1.170 4.572 2.880; H -2.408 3.851 1.813; H -4.540 -1.396 0.149; H -5.349 -1.200 1.724; H -5.267 -2.813 0.959; H -1.594 -3.374 1.529; H -2.278 -2.700 0.031; H -3.093 -4.063 0.850; H -2.753 -2.992 3.773; H -4.224 -3.730 3.084; H -4.307 -2.120 3.838; H -0.648 -1.835 3.592; H 0.237 -1.246 5.018; H -0.154 -2.985 4.874; H 3.557 -2.778 4.125; H 2.331 -3.555 5.163; H 2.677 -1.820 5.348; H 1.007 -4.418 3.169; H 2.301 -3.750 2.135; H 0.605 -3.300 1.831; H 1.514 3.450 1.438; H 2.277 2.701 0.016; H 3.048 4.105 0.808; H 4.528 1.408 0.323; H 5.250 1.294 1.947; H 5.211 2.865 1.098; H 4.056 3.888 3.114; H 4.096 2.319 3.952; H 2.549 3.185 3.759; H -1.829 0.460 -3.624; H -1.239 -0.499 -5.001; H -2.978 -0.100 -4.880; H -3.749 -2.408 -2.017; H -4.413 -1.169 -3.118; H -3.298 -0.698 -1.802; H -2.775 -3.767 -3.937; H -1.814 -2.953 -5.203; H -3.549 -2.597 -5.039; H 3.451 -1.590 -1.351; H 4.104 -3.089 -0.640; H 2.699 -2.276 0.108; H 1.405 -4.539 -0.082; H 2.863 -5.263 -0.818; H 1.293 -5.346 -1.666; H 3.188 -2.745 -3.615; H 2.322 -4.300 -3.727; H 3.890 -4.217 -2.890; H 2.022 -0.642 -3.492; H 1.508 0.245 -4.945; H 3.238 -0.145 -4.710; H 3.392 0.610 -1.654; H 3.856 2.307 -1.931; H 4.577 1.014 -2.930; H 2.097 2.687 -5.241; H 2.989 3.565 -3.968; H 3.820 2.341 -4.965; H -3.371 1.514 -1.615; H -4.059 3.046 -1.018; H -2.698 2.275 -0.154; H -1.392 4.527 -0.389; H -2.808 5.211 -1.239; H -1.193 5.252 -2.004; H -2.984 2.552 -3.917; H -2.111 4.101 -4.062; H -3.722 4.059 -3.308"}}}, "run_times": ["r²SCAN single point on a molecule, to choose its spin, in VASP, 3 runs (129 atoms): 214 to 700 s each on 32 vCPUs (AMD EPYC).", "rev-vdW-DF2 relaxation of a crystal and its cell in VASP (258 atoms): 1,854 s on 32 vCPUs (AMD EPYC).", "single points on a crystal, up to r²SCAN+rVV10, in VASP (258 atoms): 4,650 s on 32 vCPUs (AMD EPYC).", "single points on a crystal, up to PBE0, in VASP (258 atoms): 23,894 s on 32 vCPUs (AMD EPYC).", "rev-vdW-DF2 single point on a molecule in its crystal's shape, in VASP (129 atoms): 608 s on 32 vCPUs (AMD EPYC).", "a search of a molecule's shapes, with the learned potential OrbMol-v2 (129 atoms): 708 s on 8 vCPUs (Intel Xeon).", "rev-vdW-DF2 relaxation of a molecule in VASP, 2 runs (129 atoms): 5,026 to 5,166 s each on 32 vCPUs (AMD EPYC).", "single points on a molecule, up to r²SCAN+rVV10, in VASP (129 atoms): 4,139 s on 32 vCPUs (AMD EPYC).", "single points on a molecule, up to PBE0, in VASP (129 atoms): 3,654 s on 32 vCPUs (Intel Xeon)."]}